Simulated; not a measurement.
{"formula": "La5As4Se", "space_group": "Immm", "property": "plasma frequency and Fermi velocity", "method": {"name": "r²SCAN+rVV10", "program": "The DFT code and BoltzTraP2 26.3.1", "known_error": "In our tests on 28 metals, its plasma frequencies missed the measured ones by 13% in the median and were mostly too high, most of all in the magnets Fe and FeSn, at 1.7 and 2.6 times the measured."}, "notes": ["BoltzTraP2 interpolated the bands from 346 irreducible k-points. The sums over the Fermi surface are at 300 K, without spin–orbit coupling. The plasma frequency is Drude's, unscreened. All electrons are taken to have one mean free path λ, which isn't calculated. Correlations that make electrons heavier are left out."], "structure": {"cell": {"a": 4.354, "b": 6.151, "c": 21.77}, "sites": [["La", "2a", 0, 0, 0], ["La", "4i", 0, 0, 0.1999], ["La", "4i", 0, 0, 0.3965], ["As", "4j", 0.5, 0, 0.0987], ["As", "4j", 0.5, 0, 0.3005], ["Se", "2d", 0.5, 0, 0.5]], "relaxed_in": "r²SCAN+rVV10", "starting_structure": "a calculated one from the Alexandria database"}, "values": {"plasma_frequency_eV": 2.9, "rms_fermi_velocity_1e5_m_per_s": 6.45, "resistivity_times_mean_free_path_1e-16_ohm_m2": 38.8, "lowest_plasma_frequency_eV": 2.68, "highest_plasma_frequency_eV": 3.1, "resistivity_times_mean_free_path_along_best_axis_1e-16_ohm_m2": 33.6, "resistivity_times_mean_free_path_along_worst_axis_1e-16_ohm_m2": 46.1}, "ground_state": {"method": "r²SCAN+rVV10", "program": "dft", "energy_above_hull_meV_per_atom": 4, "magnetic_order": "none"}, "notes_on_the_results": {"notes": ["The plasma frequency is 3.10 eV along b, 2.91 along a and 2.68 along c, with a root mean square of 2.90. On their own k-mesh, these sums have 0.23 states per eV and atom at the Fermi level.", "The resistivity times λ is 33.6 × 10⁻¹⁶ Ω m² along b, 38.6 along a and 46.1 along c, with a harmonic mean of 38.8."]}, "run_times": {"this_property": ["r²SCAN+rVV10 single point with band energies, 5 runs (10 atoms, 160 k-points): from 14 s (bands at 59 k-points) to 38 s (bands at 346 k-points) on 16 vCPUs (AMD EPYC), summing to 2.2 min.", "BoltzTraP2, band interpolation and Boltzmann transport, 3 runs (10 atoms, 4 bands): from 3 s (59 irreducible k-points) to 5 s (346 irreducible k-points) on 4 vCPUs (AMD EPYC), summing to 13 s.", "Together these used 36 vCPU-minutes."]}}